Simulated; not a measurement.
{"formula": "MnPd6Cu", "space_group": "Fm-3m", "property": "magnetocrystalline anisotropy and orbital moments", "method": {"name": "r²SCAN with spin–orbit coupling, in the projected form, by second variation, summed by tetrahedra", "program": "dft", "known_error": "On 20 ferromagnetic metals in our tests, given their measured structures and orders, it had the measured easy direction for 16 and the anisotropy constant within a factor of two for 10, but another order can reverse its sign. r²SCAN has no unique form for spins that can tilt. On 60 random magnets with small cells, in the DFT code but with smearing, older PAW data and coarser k-meshes, the spin–orbit part in its multicollinear form, which we trust less, differed from the projected form's by a median of 21%, and had the other sign for 6. In the projected form, second variation came within 10% of self-consistent runs for 56 of the 58 of those that had both."}, "notes": ["These values belong to the calculated collinear order, which may well not be the real one, and another order would have others.", "In the calculated order, spins are opposed in half of the Mn–Mn pairs at 5.48 Å and in all at 7.75 Å. The real crystal's pattern can be another.", "The anisotropy is for 0 K, and includes the dipolar energy. We haven't tested the orbital moments against measurements.", "The remaining notes are on the crystal's structure and ground state.", "r²SCAN can give a metal moments that are too large, or that the real one lacks, and can choose the wrong order."], "caution": "The crystal's structure or ground state is in some doubt; see the notes after the results.", "values": {"anisotropy_constant_MJ_per_m3": 0.066, "anisotropy_energy_meV_per_magnetic_atom": 0.048, "easy_axis": "[1 1 −1]", "direction_is_clear_of_the_k_point_error": true, "orbital_moments_μB": {"spins along [1 1 −1]": {"Mn": 0.016, "Pd": 0.003}, "spins along [1 −1 0]": {"Mn": 0.017, "Pd": 0.004}}}, "structure": {"cell": {"a": 7.748}, "sites": [["Mn", "4a", 0, 0, 0], ["Pd", "24d", 0, 0.25, 0.25], ["Cu", "4b", 0.5, 0.5, 0.5]], "relaxed_in": "r²SCAN", "starting_structure": "a calculated one, made by putting other elements into a structure from the Materials Project or the Crystallography Open Database and relaxing it with the learned potential PET-OMat"}, "ground_state": {"method": "r²SCAN", "program": "dft", "energy_above_hull_meV_per_atom": 26, "magnetic_order": "antiferromagnetic", "kind_of_order_is_decided_in_this_method": false}, "notes_on_the_results": {"notes": ["Spin–orbit coupling is added to the collinear state by second variation. In r²SCAN the spin moments within atomic spheres are Mn ±4.20; Pd ±0.07 and 0.00 μB.", "The easy axis is [1 1 −1]. Spins at right angles to it, along [1 −1 0], cost 0.048 meV per magnetic atom more, so K = 0.066 MJ/m³, to within about 0.007 from the k-points and how they are summed. The order has less symmetry than the crystal, and this is for the domain whose spins are reversed by the shortest step along [110] and kept by that along [011].", "In meV per magnetic atom, the energy along [1 −1 0] less that along [1 1 −1] is made of +0.112 from spin–orbit coupling in second variation with smearing, −0.003 from removing the smearing and −0.061 from the dipolar fields between the atoms (without a sample's shape). Half the change in each element's spin–orbit energy is Mn +0.005, Pd +0.110, Cu −0.006. That splits what two elements cause together equally between them, and would add up to the first part if second order were exact.", "Orbital moments are means over a site's atoms, projected on orthogonalised (Löwdin) atomic orbitals, in second variation, and positive where parallel to the atom's spin.", "The dipolar part is summed over the spin density of the run without spin–orbit coupling. It leaves out each atom's field on itself, taking an atom to be all the points that lie nearest to it.", "In its projected form, r²SCAN sees the spin density only along the direction that is being tested, so a tilt of the spins away from that direction has no exchange field.", "The finest k-mesh has 1,568 points. The directions' energies are summed on it by tetrahedra, which have no smearing but converge more slowly with the k-mesh. The density, the spin and orbital moments and the elements' shares have a Gaussian smearing of 0.1 eV. The PAW data and the cutoff, of 528 eV, are the defaults of the DFT code.", "The remaining notes are on the crystal's structure and ground state.", "Another structure of this formula, one from Alexandria in space group P4/mmm, lies 11 meV per atom below the crystal.", "The magnetic order is undecided, since the lowest states are too close to rank with confidence."]}, "run_times": {"this_property": ["r²SCAN single point (16 atoms, 196 k-points, spin-polarised): 45 s on 8 vCPUs (Intel Xeon).", "NumPy and SciPy, dipolar sum over the spin density: 10 s on 8 vCPUs (Intel Xeon).", "r²SCAN single point with force-theorem magnetic anisotropy, continued from the converged state (16 atoms, 196 k-points, 1,568-point k-mesh for the non-self-consistent bands, spin-polarised): 8.9 min on 8 vCPUs (Intel Xeon).", "Together these used 78 vCPU-minutes."]}}